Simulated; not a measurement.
{"formula": "Mg2FeSbO6", "space_group": "R3", "property": "relaxed structure and formation energy", "method": {"name": "r²SCAN+U (U = 2.5 eV on Fe)", "program": "dft", "known_error": "On oxides and halides with a U in our tests, it missed measured formation enthalpies by 0.03 eV per atom and volumes by 1% on average. Its competing phases and elements may have used any of our builds. Put on one zero, their energies agreed within 0.13 meV per atom in nine of ten, but about one magnetic run in fifty ended in another state."}, "notes": ["A learned potential took the relaxation's first steps, and DFT finished it. No distortion of lower symmetry was looked for, except any that an order of spins or orbitals brings, so the crystal may be unstable against one.", "The values with spin–orbit coupling rest on a further run, with no atom moved and the spins started along c. All the others leave it out.", "The hull is built from a list of measured and predicted phases of these elements, in the same method. Most of those were relaxed by a learned potential and then loosely by DFT, which in a few left the potential's cell as it was.", "The energies of the metals with a U, and of O₂, F₂ and Cl₂, each have a shift that is fitted to measured formation enthalpies.", "A label such as Mg1 counts that element's sites, in the structure's order.", "The formation energy is relative to hcp Mg, Fe's fitted energy, rhombohedral Sb and O₂'s fitted energy.", "Its gap is called direct or indirect in the zone of the magnetic cell, which is twice as large as the crystal's primitive cell and folds its bands.", "In our tests on oxides, the gap in r²SCAN with a U missed measured ones by 0.5 eV on average, and was about as often too wide as too narrow.", "r²SCAN+U can choose the wrong magnetic order, or give one to a crystal that really has none."], "values": {"formation_energy_eV_per_atom": -2.263, "energy_above_hull_meV_per_atom": 16, "band_gap_eV": 2.82, "gap_is_direct": false, "least_direct_gap_eV": 2.93, "density_g_per_cm3": 5.06, "volume_Å3_per_atom": 10.57, "magnetic_order": "antiferromagnetic", "kind_of_order_is_decided_in_this_method": true, "net_moment_μB_per_formula_unit": 0.0, "formation_energy_with_spin_orbit_eV_per_atom": -2.259, "band_gap_with_spin_orbit_eV": 2.82, "dimensions_of_bonding": 3, "is_polar": true, "nearest_neighbours_Å": {"Sb–O": 1.96, "Fe–O": 1.97, "Mg–O": 2.03}, "neighbours": {"Mg1": "6 O (3 at 2.04 and 3 at 2.14 Å) [MgO₆ octahedron, angles 79 to 105°]", "Mg2": "6 O (3 at 2.03 and 3 at 2.18 Å) [MgO₆ octahedron, angles 75 to 106°]", "Fe": "6 O (3 at 1.97 and 3 at 2.14 Å) [FeO₆ octahedron, angles 79 to 102°]", "Sb": "6 O (3 at 1.96 and 3 at 2.03 Å) [SbO₆ octahedron, angles 82 to 99°]", "O1": "1 Sb at 1.96 Å, 2 Mg at 2.03 and 2.14 Å and 1 Fe at 2.14 Å", "O2": "1 Fe at 1.97 Å, 1 Sb at 2.03 Å and 2 Mg at 2.04 and 2.18 Å"}, "shortest_distances_of_other_pairs_Å": {"Mg–Sb": 2.88, "Mg–Fe": 2.91, "Fe–Sb": 3.7, "Mg–Mg": 3.72}, "lowest_mixture_of_other_formulas": [{"formula": "Mg4Sb2O9", "space_group": "P-3c1", "share_of_atoms": 0.5, "formation_energy_eV_per_atom": -2.464, "structure_is_from": "Alexandria"}, {"formula": "MgFe2O4", "space_group": "P4_122", "share_of_atoms": 0.35, "formation_energy_eV_per_atom": -2.111, "structure_is_from": "the Materials Project"}, {"formula": "MgSb2O6", "space_group": "P4_2/mnm", "share_of_atoms": 0.15, "formation_energy_eV_per_atom": -2.053, "structure_is_from": "the Materials Project"}], "energy_above_that_mixture_meV_per_atom": 16}, "structure": {"cell": {"a": 5.149, "c": 13.811}, "sites": [["Mg", "3a", 0, 0, 0], ["Mg", "3a", 0, 0, 0.4955], ["Fe", "3a", 0, 0, 0.2104], ["Sb", "3a", 0, 0, 0.7038], ["O", "9b", 0.0385, 0.3514, 0.7719], ["O", "9b", 0.042, 0.6813, 0.2741]], "relaxed_in": "r²SCAN+U (U = 2.5 eV on Fe)", "before_relaxation": {"source": "a calculated one from the Alexandria database", "space_group": "R3", "cell": {"a": 5.209, "c": 13.954}, "sites": [["Mg", "3a", 0, 0, 0], ["Mg", "3a", 0, 0, 0.4963], ["Fe", "3a", 0, 0, 0.2103], ["Sb", "3a", 0, 0, 0.7046], ["O", "9b", 0.0398, 0.3529, 0.7731], ["O", "9b", 0.0423, 0.682, 0.2748]]}}, "notes_on_the_results": {"notes": ["Through its 6 O, Mg1 shares a face with 1 Fe, edges with 3 Sb, and corners with 6 Mg (Mg–O–Mg 126 to 128°) and 3 Fe. Through its 6 O, Mg2 shares a face with 1 Sb, edges with 3 Fe, and corners with 6 Mg (Mg–O–Mg 126 to 128°) and 3 Sb. Through its 6 O, Fe shares a face with 1 Mg, edges with 3 Mg, and corners with 3 Mg and 6 Sb. Through its 6 O, Sb shares a face with 1 Mg, edges with 3 Mg, and corners with 3 Mg and 6 Fe.", "Learned potentials relaxed some other structures of this formula and put them higher, and DFT didn't calculate them. The nearest is in space group P2_1/m, and is estimated to lie about 80 meV per atom higher.", "The relaxed crystal is itself among the listed phases, one from Alexandria.", "Occupations of the d shells' natural orbitals, out of 1 for each spin, with U = 2.5 eV on Fe: Fe, majority 1.00 × 3, 0.99 × 2 and minority 0.25 × 2, 0.09 × 3."]}, "run_times": {"relaxation_and_ground_state": ["The learned potential PET-OMat, first guess at the structure, which DFT may not use (10 atoms): 8 s on 4 vCPUs (AMD EPYC).", "r²SCAN+U single point, 8 runs: from 7 s (10 atoms, 98 k-points, light settings) to 22 s (10 atoms, 7×7×7 k-mesh, spin-polarised) on 4 vCPUs (AMD EPYC), summing to 91 s.", "r²SCAN+U single point, 4 runs (spin-polarised): from 8 s (20 atoms, 54 k-points, light settings) to 32 s (20 atoms, 216 k-points) on 16 vCPUs (AMD EPYC), summing to 65 s.", "r²SCAN+U relaxation (10 atoms, 98 k-points, spin-polarised, 6 steps): 9 s on 16 vCPUs (AMD EPYC).", "r²SCAN+U single point with band energies, 3 runs (20 atoms, spin-polarised): from 12 s (32 k-points, bands at 12 k-points) to 53 s (216 k-points, bands at 133 k-points) on 16 vCPUs (AMD EPYC), summing to 1.7 min.", "r²SCAN+U+SOC single point with band energies (20 atoms, 32 k-points, bands at 12 k-points): 75 s on 16 vCPUs (AMD EPYC).", "Together these used 73 vCPU-minutes."]}}